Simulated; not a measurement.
{"material": "amorphous In₆₄Zn₂₁Sn₁₅ oxide", "family": "amorphous oxide semiconductors", "design": {"base": "In", "second": "Sn", "second_percent": 15, "third": "Zn", "third_percent": 21, "fourth": null, "fourth_percent": 0}, "nominal_atomic_percent": {"In": 25.91, "O": 59.51, "Sn": 6.07, "Zn": 8.5}, "method": "One cell of this glass, which learned potentials quenched from the melt and DFT then relaxed. One cell's values scatter about the glass's. Springs kept the hot anions from pairing. So fast a quench leaves more disorder than a real glass has, and the composition may really crystallise or unmix. VASP then calculated the cells in r²SCAN+rVV10 at one k-point, without spin. A cell counts as relaxed if no force is over 0.15 eV/Å. A learned potential proposes how the ions follow a strain or a field, and directions in which it slides are pinned. That can leave one cell's modulus a fifth too high. The moduli are Voigt's averages, an upper bound. Neighbours are counted within 1.32 times the cation's usual distance to its three nearest anions, and their means are over the cations. The mean bond length averages each kind of bond's median. The formation energy is from the elements' crystals and molecules, whose runs had their own cutoff and k-meshes, with no correction. The electrons' responses are plain r²SCAN's. ε∞ is from our DFT code, by perturbation theory on a 3×3×3 mesh, with the cells as VASP had relaxed them. The ions' part of κ is VASP's, with Born charges from a finite field at one k-point. The spectrum is VASP's, of independent electrons on a 3×3×3 mesh, with the empty bands raised by HSE06's shift. Tauc's line is fitted where α is 30,000 to 200,000 per cm, and no gap is given where it ends well below the cells' lowest transitions. The index is at 633 nm, from our DFT code's ε∞, with that spectrum's dispersion.", "check_against_measurements": {"summary": "Against measurements on dense films and bulk glasses of oxides and oxynitrides, this method's mean error, and its root-mean-square error in a change, were: density 1% low and 5% (45 cases); Young's modulus 18% low and 21% (29 cases); index 1% high and 3% (34 cases); dielectric constant κ 3% low and 37% (76 cases); Tauc gap 13% low and 23% (31 cases, and 1 with no value). Over amorphous materials of all sorts, they were 1% high and 2% for 50 bond lengths, and 1% high and 13% for 53 coordination numbers. No formation energy or thermal conductivity was compared. Those cases had ε∞ from VASP's finite field at one k-point, so the index and κ with our DFT code's ε∞ haven't been compared with measurements.", "properties": {"density": {"bar": "met", "least_change_taken_as_resolved": "12%"}, "Young's modulus": {"bar": "missed, with an error in a change of 21% (23% among films), against a bar of 11% and 64% for predicting no change", "least_change_taken_as_resolved": "26%"}, "refractive index": {"bar": "missed, with an error in a change of 4.1% among films, against a bar of 3.5% and 19% for predicting no change", "least_change_taken_as_resolved": "7%"}, "dielectric constant κ": {"bar": "missed, with an error in a change of 37% (45% among films), against a bar of 15% and 90% for predicting no change", "least_change_taken_as_resolved": "57%"}, "mean bond length": {"bar": "missed, with an error in a change of 2.7% among films, against a bar of 2% and 22% for predicting no change", "least_change_taken_as_resolved": "4%"}, "mean coordination number": {"bar": "missed, with an error in a change of 13% (15% among films), against a bar of 10% and 69% for predicting no change", "least_change_taken_as_resolved": "17%"}}}, "atoms_in_the_cell": {"In": 26, "O": 60, "Sn": 6, "Zn": 9}, "density_g_per_cm3": 6.528, "youngs_modulus_gpa": 83.76, "mean_coordination": 5.341, "mean_bond_length_angstrom": 2.111, "formation_energy_ev_per_atom": -1.719, "static_dielectric_constant": 16.507, "refractive_index": 2.186, "bulk_modulus_gpa": 100.922, "shear_modulus_gpa": 30.756, "electronic_dielectric_constant": 4.434, "hse06_gap_between_levels_at_gamma_ev": 2.01, "failures": [], "structure_from_the_learned_potential": {"cubic_cell_side_angstrom": 11.056, "positions_angstrom": {"In": [[8.187, 5.466, 9.228], [1.19, 9.706, 2.297], [1.287, 1.029, 4.946], [9.957, 7.264, 6.949], [8.699, 1.004, 5.286], [10.946, 8.837, 10.033], [2.896, 3.634, 10.777], [8.041, 9.567, 8.4], [6.992, 4.11, 5.986], [4.104, 5.011, 8.18], [4.945, 8.702, 8.381], [5.287, 8.734, 2.531], [7.121, 7.443, 6.089], [10.417, 6.71, 2.048], [0.265, 5.537, 9.771], [10.741, 0.278, 7.782], [9.475, 0.035, 1.276], [3.421, 9.48, 5.153], [8.182, 9.016, 3.447], [7.118, 5.796, 3.164], [2.349, 10.897, 10.377], [4.154, 1.057, 8.061], [1.116, 5.272, 5.052], [9.676, 3.465, 3.578], [6.053, 11.028, 10.88], [2.867, 6.587, 2.296]], "O": [[9.018, 3.072, 5.533], [6.967, 9.578, 1.628], [6.469, 7.763, 4.02], [7.723, 3.825, 7.974], [8.096, 7.24, 8.027], [6.503, 9.284, 9.843], [9.586, 4.528, 10.434], [2.796, 5.614, 6.549], [4.017, 10.87, 0.669], [5.569, 5.913, 6.852], [3.637, 10.215, 8.869], [1.724, 9.079, 0.293], [4.296, 7.753, 1.031], [10.799, 2.417, 8.489], [8.04, 5.752, 5.213], [0.482, 10.791, 9.557], [10.097, 9.121, 8.013], [1.711, 1.001, 6.973], [7.319, 10.714, 4.549], [4.673, 10.447, 3.573], [0.738, 3.607, 6.224], [2.771, 5.723, 0.405], [5.945, 1.091, 9.11], [8.428, 7.229, 2.191], [2.399, 0.732, 3.015], [6.069, 1.42, 1.313], [1.269, 7.4, 9.024], [0.662, 7.272, 5.822], [4.914, 2.123, 3.782], [4.802, 4.349, 10.061], [1.13, 7.633, 2.687], [8.997, 1.459, 3.019], [7.006, 6.482, 10.699], [5.288, 5.387, 1.955], [0.803, 3.233, 0.404], [2.677, 1.836, 9.58], [8.018, 4.064, 2.504], [1.518, 9.9, 4.484], [10.798, 5.221, 3.452], [3.819, 7.725, 3.922], [3.288, 2.816, 1.656], [8.6, 0.475, 7.636], [0.582, 2.573, 3.694], [4.227, 0.109, 6.137], [9.081, 8.432, 5.322], [3.718, 3.043, 7.392], [10.103, 9.649, 2.78], [4.232, 6.971, 9.379], [8.743, 1.598, 0.135], [2.923, 5.176, 3.872], [5.545, 4.826, 4.5], [9.105, 9.544, 10.82], [10.538, 0.113, 5.624], [3.729, 8.075, 6.617], [10.194, 5.463, 7.941], [6.651, 1.972, 6.14], [6.433, 9.179, 7.006], [1.959, 4.508, 9.034], [10.642, 7.008, 0.033], [0.558, 0.396, 1.183]], "Sn": [[5.092, 6.064, 0.059], [4.237, 6.211, 5.275], [1.698, 2.851, 7.85], [1.306, 2.108, 1.931], [5.681, 0.698, 4.961], [4.296, 1.035, 2.214]], "Zn": [[10.821, 9.2, 4.958], [9.936, 3.688, 7.152], [7.689, 2.402, 1.626], [10.131, 2.678, 10.395], [2.012, 7.334, 7.281], [7.373, 1.912, 8.183], [2.625, 7.559, 10.489], [7.75, 8.207, 0.318], [4.451, 3.954, 3.087]]}}, "structure_relaxed_by_dft": {"cubic_cell_side_angstrom": 11.009, "positions_angstrom": {"In": [[8.205, 5.447, 9.219], [1.174, 9.686, 2.294], [1.284, 1.023, 4.922], [9.947, 7.233, 6.957], [8.657, 1.004, 5.311], [10.914, 8.817, 10.002], [2.876, 3.623, 10.735], [8.025, 9.538, 8.399], [6.958, 4.099, 5.98], [4.095, 4.979, 8.131], [4.947, 8.669, 8.344], [5.248, 8.702, 2.48], [7.108, 7.406, 6.088], [10.345, 6.703, 2.042], [0.312, 5.501, 9.811], [10.719, 0.265, 7.744], [9.372, 0.034, 1.296], [3.408, 9.432, 5.119], [8.123, 8.982, 3.47], [7.066, 5.774, 3.152], [2.373, 10.842, 10.334], [4.157, 1.05, 8.024], [1.12, 5.243, 5.024], [9.643, 3.459, 3.568], [6.112, 10.997, 10.864], [2.813, 6.545, 2.258]], "O": [[8.973, 3.071, 5.513], [6.958, 9.575, 1.627], [6.398, 7.725, 4.018], [7.709, 3.82, 7.964], [8.075, 7.217, 8.026], [6.469, 9.233, 9.816], [9.567, 4.48, 10.428], [2.793, 5.584, 6.501], [4.051, 10.79, 0.651], [5.575, 5.873, 6.822], [3.6, 10.149, 8.789], [1.725, 9.044, 0.313], [4.264, 7.69, 0.982], [10.763, 2.398, 8.446], [8.022, 5.722, 5.191], [0.502, 10.763, 9.527], [10.082, 9.095, 7.979], [1.721, 0.977, 6.944], [7.292, 10.688, 4.518], [4.658, 10.407, 3.54], [0.736, 3.582, 6.188], [2.567, 5.697, 0.377], [5.935, 1.073, 9.087], [8.359, 7.216, 2.194], [2.363, 0.672, 2.937], [6.034, 1.453, 1.325], [1.265, 7.373, 8.993], [0.67, 7.246, 5.787], [4.829, 2.11, 3.786], [4.778, 4.323, 10.035], [1.099, 7.615, 2.68], [8.968, 1.471, 2.993], [7.023, 6.444, 10.678], [5.239, 5.347, 1.924], [0.774, 3.203, 0.369], [2.697, 1.823, 9.547], [8.012, 4.086, 2.466], [1.512, 9.864, 4.485], [10.766, 5.207, 3.418], [3.773, 7.699, 3.86], [3.249, 2.799, 1.647], [8.576, 0.483, 7.612], [0.61, 2.583, 3.683], [4.206, 0.096, 6.114], [9.035, 8.381, 5.324], [3.72, 3.022, 7.33], [10.041, 9.587, 2.779], [4.242, 6.918, 9.319], [8.625, 1.561, 0.088], [2.905, 5.146, 3.834], [5.525, 4.802, 4.473], [9.05, 9.542, 10.739], [10.495, 0.113, 5.591], [3.75, 8.017, 6.567], [10.185, 5.443, 7.954], [6.607, 1.971, 6.13], [6.432, 9.163, 6.971], [1.971, 4.488, 8.972], [10.487, 7.002, 0.014], [0.476, 0.396, 1.176]], "Sn": [[5.119, 6.037, 0.036], [4.231, 6.206, 5.232], [1.7, 2.831, 7.807], [1.264, 2.087, 1.902], [5.647, 0.699, 4.938], [4.265, 1.027, 2.189]], "Zn": [[10.784, 9.129, 4.934], [9.888, 3.686, 7.139], [7.647, 2.439, 1.597], [10.065, 2.619, 10.327], [2.022, 7.301, 7.26], [7.372, 1.92, 8.203], [2.645, 7.544, 10.435], [7.76, 8.17, 0.325], [4.399, 3.924, 3.083]]}}, "run_times": ["r²SCAN response to a field in our DFT code, 4 runs (99 to 101 atoms): 27 to 43 s each on one H100."]}